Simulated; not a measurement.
{"fragment": "CCCC", "formula": "C4", "face": "θ-CuAl₂(001)", "about": "Part of a survey of atoms and small clusters of C, B, Si and P, some with N or O, which a precursor or co-reactant might leave in the thermal atomic layer deposition of CuAl2 on itself. The slab was cut from the crystal at rev-vdW-DF2's lattice (a = 6.044, c = 4.870 Å), and is 7.1 Å thick, with its lowest 55% of atoms held and Al outermost. In rev-vdW-DF2 it had the lowest surface energy of 29 endings of 9 low-index faces that aren't polar, each in its smallest cell, at chemical potentials midway between those of the film's equilibria with its two neighbouring solids. In rev-vdW-DF2's tests of this slab with Cl, CO and an adatom, a finer k-mesh than the energies' moved an energy of adsorption by up to 0.07 eV (5.8%), a wider cell (where the site was the same) by 0.02 eV (1.8%), and more held layers by 0.10 eV (8.0%), where the percentages are of those energies' mean size. The film is taken to be this form of the crystal, though it may grow in another, or be amorphous.", "method": "Plane-wave PAW DFT. rev-vdW-DF2 made the structures and vibrations, from starts that learned potentials proposed, and r²SCAN+rVV10, optB88-vdW and RPBE are single points on those structures. optB88-vdW is close kin to rev-vdW-DF2, so their agreement shows little, and RPBE has no dispersion, so it binds large fragments too weakly. A star marks what is adsorbed. Each fragment is alone in its cell on a clean face, where a film that grows is crowded and rough. Energies are electronic, with no zero-point energy unless they say so. The slab is Al64Cu24, with its lowest 48 atoms held, in a cell of 1.46 nm² by 22.5 Å, with a dipole correction. Its k-mesh is 3×3 for structures and 3×3 for energies, which are extrapolated from a Gaussian smearing of 0.2 eV. Each energy had a search for lower electronic states. rev-vdW-DF2's also tested for a magnet, and the other methods have spin only where it found one. Free molecules and solids were relaxed in rev-vdW-DF2 too, in cells and meshes of their own, and each method has one cutoff for them and the slab. Atoms count as bonded within 1.22 times the sum of their covalent radii plus 0.1 Å, and hollows of different stacking aren't told apart. Wavenumbers are with the slab held still, so by the reduced mass the stretch of a bond to one of its atoms is too low, by up to about half where that atom is much the lighter.", "search": "The learned potential PET-MAD relaxed 112 starts, which were made by docking it at random sites. It then tried 64 changes to the lowest. Another learned potential relaxed 144 more starts. DFT relaxed 4 of the proposed structures.", "known_errors": ["Against 9 binding energies of H, O and small molecules on Ru, Rh and Ir, derived from measurements, the mean absolute error was 0.33 eV (29% of the mean size) in rev-vdW-DF2, 0.49 (43%) in r²SCAN+rVV10, 0.33 (29%) in optB88-vdW and 0.29 (25%) in RPBE. In rev-vdW-DF2, all of them were too strong. RPBE's error is mostly that of NH₃ and two alkanes, which it binds too weakly or not at all. In rev-vdW-DF2, 7 differences between them of over 0.2 eV (0.61 on average) were 25% off, and 100% had the right sign. So rev-vdW-DF2 missed our pass mark (0.2 eV and 25%, with differences under 50% off and 85% right in sign). Trends between faces are barely tested. No measured case had a halogen, a precursor or a large ligand, or was on Mo or a compound.", "No measured case had B, Si, P, a bare cluster or a C–C scission, and the error in an energy of formation grows with each atom.", "A random 75 early fragments were searched again, about three times as hard and from another seed. In rev-vdW-DF2 that found a state over 0.1 eV lower (3% of a mean formation energy) in 6 of them, by at most 0.8 eV. The larger ones among them had had about 50 to 65 starts on PET-MAD, where later ones have 112."], "first_starts_that_became_something_else_on_PET-MAD": {"[C]1[C]2[C][C]12*": 1}, "formation_energy_eV": {"reaction": "4 CH4(g) → CCCC* + 8 H2(g)", "rev-vdW-DF2": 7.26, "r²SCAN+rVV10": 7.95, "optB88-vdW": 7.06, "RPBE": 8.17, "range": "1.11 eV, 15% of their mean size (0.89 eV without RPBE)", "signs": "agree"}, "formation_energy_per_atom_eV": {"rev-vdW-DF2": 1.82, "r²SCAN+rVV10": 1.99, "optB88-vdW": 1.77, "RPBE": 2.04}, "in_rev-vdW-DF2": {"bonded": "C to 2 Al; C to 1 Al (×2); C to 3 Al", "bonds_to_the_slab_Å": {"C1–Al(s)": [1.98, 2.0], "C2–Al(s)": [2.31], "C3–Al(s)": [2.09], "C4–Al(s)": [1.99, 2.06, 2.12]}, "own_bonds_Å": {"C1–C2": 1.35, "C2–C3": 1.29, "C3–C4": 1.39}, "bader_charge_e": -3.53, "bader_charges_e": {"C1": -1.25, "C2": -0.36, "C3": -0.39, "C4": -1.53}, "work_function_eV": {"clean": 4.06, "with_it": 4.37}, "largest_move_of_a_slab_atom_Å": 0.54, "poses_and_their_eV_above_it_on_the_structures_mesh": [["C to 2 Al; C to 1 Al (×2); C to 3 Al", 0.0], ["C to 2 Al and 1 Cu; C to 2 Al; C to 1 Al; C to 3 Al", 0.19], ["C to 2 Al and 1 Cu; C to 1 Al and 1 Cu; C to 1 Al; C to 2 Al", 0.23], ["C to 2 Al and 1 Cu; C to 1 Al (×2); C to 3 Al", 0.41]], "structure_Å": "C1 0.00 0.00 1.34; C2 1.01 0.80 1.74; C3 2.04 1.57 1.84; C4 3.20 2.12 1.31; Al(s) 0.70 -1.43 0.14; Al(s) -1.47 0.72 0.22; Al(s) 1.78 1.75 -0.22; Al(s) 3.85 3.72 0.31; Al(s) 4.52 0.86 0.35"}, "run_times": ["a search for a fragment's poses with the learned potential PET-MAD (92 atoms): 606 s on 16 vCPUs (Intel Xeon).", "relaxations with a learned potential, and not DFT (92 atoms): 18 s on one shared H100.", "rev-vdW-DF2 relaxation of a slab, 5 runs (88 to 92 atoms): 45 to 172 s each on 16 vCPUs (AMD EPYC, Intel Xeon).", "rev-vdW-DF2 single point on a slab, with a search for lower electronic states, 3 runs (88 to 92 atoms): 23 to 331 s each on 16 vCPUs (AMD EPYC, Intel Xeon).", "r²SCAN+rVV10 single point on a slab, with a search for lower electronic states, 2 runs (88 to 92 atoms): 96 to 235 s each on 16 vCPUs (AMD EPYC, Intel Xeon).", "optB88-vdW single point on a slab, with a search for lower electronic states, 2 runs (88 to 92 atoms): 29 to 53 s each on 16 vCPUs (AMD EPYC).", "RPBE single point on a slab, with a search for lower electronic states, 2 runs (88 to 92 atoms): 28 to 39 s each on 16 vCPUs (AMD EPYC).", "rev-vdW-DF2 force constants of an adsorbate by finite differences in the DFT code (92 atoms): 801 s on 16 vCPUs (Intel Xeon)."]}